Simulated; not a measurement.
{"formula": "VNi9Ge2", "space_group": "P4/mmm", "property": "electric field gradients and quadrupole couplings", "method": {"name": "r²SCAN", "program": "our DFT code", "known_error": "In our tests on 74 crystals, 83 quadrupole couplings of various elements lay typically 10% from the measured ones, and within 25% four times in five, though small ones can be far off."}, "notes": ["The gradients are for atoms at rest. Vzz is the tensor's principal value of largest size. A coupling is the size of eQVzz/h, for the isotope's tabulated quadrupole moment Q (Stone, IAEA, INDC(NDS)-0833, 2021). A site's number counts its element's sites in the structure's order.", "The gradient at Ni1, Ni2, Ni3 and Ni4 is less sure than the known error says. In our repeats of gradients over 0.3 × 10²¹ V/m² that passed our other checks, our DFT code's and VASP's sizes differed by over a quarter at 17 of 48 sites of Ni and 12 of 44 of Ir, against 4% of all others."], "caution": "Some of these results are doubtful; see the notes after them.", "structure": {"cell": {"a": 3.528, "c": 10.573}, "sites": [["V", "1a", 0, 0, 0], ["Ni", "1c", 0.5, 0.5, 0], ["Ni", "2e", 0, 0.5, 0.5], ["Ni", "2h", 0.5, 0.5, 0.3319], ["Ni", "4i", 0, 0.5, 0.1625], ["Ge", "2g", 0, 0, 0.3346]], "relaxed_in": "r²SCAN", "starting_structure": "a calculated one from the Alexandria database"}, "values": {"sites": {"V": {"Vzz_1e21_V_per_m2": 1.46, "asymmetry": 0.0, "Vzz_axis": "along c", "isotope": "51V", "quadrupole_coupling_size_MHz": 1.83, "highest_NQR_line_MHz": 0.392}, "Ni1": {"Vzz_1e21_V_per_m2": -4.23, "asymmetry": 0.0, "isotope": "61Ni", "quadrupole_coupling_size_MHz": 16.6, "highest_NQR_line_MHz": 8.28}, "Ni2": {"Vzz_1e21_V_per_m2": -4.88, "asymmetry": 0.12, "isotope": "61Ni", "quadrupole_coupling_size_MHz": 19.1, "highest_NQR_line_MHz": 9.58}, "Ni3": {"Vzz_1e21_V_per_m2": -4.78, "asymmetry": 0.0, "isotope": "61Ni", "quadrupole_coupling_size_MHz": 18.7, "highest_NQR_line_MHz": 9.36}, "Ni4": {"Vzz_1e21_V_per_m2": -4.51, "asymmetry": 0.32, "isotope": "61Ni", "quadrupole_coupling_size_MHz": 17.7, "highest_NQR_line_MHz": 8.99}, "Ge": {"Vzz_1e21_V_per_m2": 0.75, "asymmetry": 0.0, "isotope": "73Ge", "quadrupole_coupling_size_MHz": 3.55, "highest_NQR_line_MHz": 0.591}}}, "ground_state": {"method": "r²SCAN", "program": "our DFT code", "energy_above_hull_meV_per_atom": 3, "magnetic_order": "none"}, "notes_on_the_results": {"notes": ["By Löwdin's projections, V's d orbitals hold 3.93 electrons, and dxy + dx²−y² − (dxz + dyz)/2 − dz² is +0.09, with z along the axis of Vzz. These counts move charge from anions to cations, so they compare only between sites with like neighbours, and to about 0.03 electron. A positive imbalance makes Vzz more positive, but uneven p orbitals, which aren't counted, often outweigh it.", "At Ni1, Ni2, Ni3, Ni4 and Ge, a coarser mesh of k-points may change the gradient by up to a quarter, or by 0.04 × 10²¹ V/m² where it is small."]}, "run_times": {"this_property": ["Our DFT code, r²SCAN single point with electric field gradients (12 atoms, 1,352 k-points): 19 s on 16 vCPUs (AMD EPYC).", "Our DFT code, r²SCAN single point with electric field gradients (12 atoms, 726 k-points): 48 s on 4 vCPUs (AMD EPYC).", "Our DFT code, r²SCAN single point (12 atoms, 726 k-points): 48 s on 4 vCPUs (AMD EPYC).", "Together these used 11 vCPU-minutes."]}}